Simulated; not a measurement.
{"material": "amorphous C₅₈H₄₂ at 1.698 g/cm³", "family": "covalent amorphous films", "design": {"base": "C", "second": "H", "second_percent": 42, "third": null, "third_percent": 0, "fourth": null, "fourth_percent": 0, "packing": 69}, "nominal_atomic_percent": {"C": 58.0, "H": 42.0}, "method": "One cell of this glass, which learned potentials quenched from the melt and DFT then relaxed. One cell's values scatter about the glass's. Springs hindered gas molecules from forming while it was hot, and where there is Si they also hinder any O from bonding to C or H. The density is an input. So fast a quench leaves far more dangling bonds than a real film has, and the composition may really crystallise or unmix. VASP then calculated the cells in r²SCAN+rVV10 at one k-point, without spin. A cell counts as relaxed if no force is over 0.15 eV/Å. A learned potential proposes how the ions follow a strain or a field, and directions in which it slides are pinned. That can leave one cell's modulus a fifth too high. The moduli are Voigt's averages, an upper bound. Neighbours are counted within 0.4 Å of the sum of their covalent radii but not across four-membered rings, and their means are over the atoms other than hydrogen. The mean bond length averages each kind of bond's median, and leaves out bonds to hydrogen. The formation energy is from the elements' crystals and molecules, whose runs had their own cutoff and k-meshes, with no correction. The electrons' responses are plain r²SCAN's. The spectrum is of independent electrons on a finer mesh, with the empty bands raised by HSE06's shift. The index is at 633 nm, from ε∞ in a finite field, with that spectrum's dispersion. A defect's absorption can pull a cell's index below √ε∞.", "check_against_measurements": {"summary": "Against measurements on deposited films, at their measured densities, this method's mean error, and its root-mean-square error in a change, were: Young's modulus 15% high and 31% (9 cases, and 4 with no value); index 31% high and 76% (10 cases, and 7 with no value); dielectric constant κ 4% low and 23% (13 cases, and 1 with no value). Over amorphous materials of all sorts, they were 1% high and 2% for 50 bond lengths, and 1% high and 13% for 53 coordination numbers. The index did no better than predicting no change. No formation energy or thermal conductivity was compared.", "properties": {"Young's modulus": {"bar": "missed, with an error in a change of 31%, against a bar of 22% and 143% for predicting no change", "least_change_taken_as_resolved": "37%"}, "dielectric constant κ": {"bar": "missed, with an error in a change of 23%, against a bar of 15% and 40% for predicting no change", "least_change_taken_as_resolved": "27%"}, "mean bond length": {"bar": "missed, with an error in a change of 2.7% among films, against a bar of 2% and 22% for predicting no change", "least_change_taken_as_resolved": "4%"}, "mean coordination number": {"bar": "missed, with an error in a change of 13% (15% among films), against a bar of 10% and 69% for predicting no change", "least_change_taken_as_resolved": "17%"}}, "failed": {"refractive index": "an error in a change of 76%, against a bar of 3.5% and 18% for predicting no change"}}, "atoms_in_the_cell": {"C": 82, "H": 60}, "density_g_per_cm3": 1.698, "youngs_modulus_gpa": 96.239, "mean_coordination": 3.415, "mean_bond_length_angstrom": 1.479, "formation_energy_ev_per_atom": 0.085, "pressure_gpa": 3.245, "bulk_modulus_gpa": 76.253, "shear_modulus_gpa": 37.312, "failures": [], "structure_from_the_learned_potential": {"cubic_cell_side_angstrom": 10.074, "positions_angstrom": {"C": [[3.099, 0.064, 9.557], [7.169, 7.788, 3.237], [6.7, 5.165, 7.362], [8.566, 3.776, 8.079], [0.611, 1.46, 2.763], [4.187, 9.433, 1.633], [2.416, 9.047, 6.891], [2.781, 6.552, 6.437], [4.585, 6.372, 2.109], [4.528, 4.271, 3.879], [7.089, 10.034, 5.674], [2.307, 1.857, 7.588], [5.093, 9.365, 6.978], [0.077, 4.449, 4.951], [5.619, 9.649, 5.526], [2.886, 1.566, 1.504], [2.582, 8.21, 4.648], [0.612, 7.177, 0.985], [3.173, 4.326, 6.281], [0.266, 2.859, 3.133], [2.307, 9.848, 3.046], [4.099, 6.625, 3.416], [4.336, 3.069, 4.599], [5.023, 1.863, 4.297], [3.641, 9.888, 7.065], [1.975, 3.272, 8.129], [2.36, 5.912, 7.753], [9.24, 6.903, 5.988], [0.56, 3.286, 4.455], [0.721, 3.44, 8.815], [1.552, 9.132, 4.079], [7.52, 7.13, 8.85], [9.58, 3.628, 2.311], [5.947, 0.295, 7.881], [9.567, 6.701, 0.076], [7.543, 5.849, 8.38], [3.335, 5.538, 5.6], [9.586, 5.419, 9.632], [3.481, 7.894, 3.631], [7.174, 0.766, 6.977], [4.929, 1.414, 8.281], [8.588, 5.011, 8.761], [0.414, 8.234, 3.425], [0.437, 4.316, 10.024], [0.097, 8.24, 1.948], [3.463, 3.105, 5.696], [1.056, 1.003, 7.384], [2.544, 4.415, 7.537], [8.573, 0.734, 7.657], [3.019, 1.952, 6.277], [7.28, 0.981, 0.594], [5.965, 2.979, 2.399], [8.718, 4.692, 2.896], [5.225, 4.148, 2.657], [1.982, 0.948, 2.504], [9.161, 5.191, 4.241], [1.651, 4.844, 0.71], [7.313, 3.762, 7.258], [6.717, 8.174, 8.185], [3.686, 0.801, 5.952], [1.318, 6.001, 1.649], [1.207, 9.729, 7.084], [3.972, 5.522, 4.314], [8.514, 7.553, 9.767], [3.435, 9.019, 2.673], [5.401, 4.913, 0.271], [5.929, 1.889, 3.224], [5.109, 5.182, 1.702], [9.681, 2.939, 8.099], [6.415, 9.407, 9.002], [9.765, 1.678, 7.251], [5.388, 7.955, 7.488], [7.457, 9.754, 10.008], [9.576, 3.363, 0.866], [9.212, 9.064, 1.501], [3.772, 0.533, 0.797], [8.419, 8.863, 0.304], [3.495, 0.812, 8.279], [7.233, 6.754, 4.352], [4.759, 0.737, 5.119], [8.571, 6.271, 4.82], [2.549, 7.85, 6.043]], "H": [[5.253, 5.807, 9.746], [6.327, 0.972, 1.109], [1.341, 6.202, 8.029], [0.058, 1.198, 1.866], [2.995, 6.28, 8.571], [7.217, 1.792, 9.937], [5.51, 9.178, 9.578], [2.24, 6.356, 2.091], [1.104, 9.776, 4.827], [7.714, 4.259, 3.003], [8.844, 9.808, 2.19], [5.641, 5.12, 7.626], [8.047, 1.24, 1.315], [4.687, 1.042, 0.525], [7.713, 8.687, 3.499], [6.138, 8.079, 3.066], [3.328, 9.08, 9.393], [0.232, 7.041, 5.799], [9.176, 6.292, 6.888], [7.446, 0.562, 4.838], [6.582, 2.982, 1.516], [3.505, 2.32, 1.998], [6.718, 7.18, 5.213], [2.097, 4.048, 1.303], [8.453, 0.934, 8.711], [5.108, 8.939, 1.353], [1.204, 2.656, 5.045], [2.316, 2.099, 0.738], [6.933, 1.764, 6.669], [7.716, 9.146, 5.696], [8.922, 9.781, 7.633], [5.183, 1.913, 9.211], [4.631, 7.636, 8.21], [8.803, 7.864, 6.235], [4.737, 4.128, 9.969], [9.923, 2.357, 0.652], [0.32, 9.164, 6.846], [8.584, 5.525, 2.202], [9.572, 8.521, 3.937], [1.352, 7.668, 0.328], [0.344, 4.751, 5.953], [2.413, 5.159, 0.003], [5.467, 8.784, 4.882], [5.387, 7.234, 6.677], [6.597, 3.067, 7.684], [6.51, 1.004, 3.019], [4.451, 7.142, 1.366], [8.575, 3.443, 0.45], [6.643, 5.891, 4.037], [9.631, 1.968, 6.197], [2.012, 0.09, 9.694], [0.725, 5.628, 2.477], [7.491, 3.472, 6.22], [4.963, 2.188, 7.516], [7.564, 7.407, 2.301], [6.746, 5.673, 6.403], [0.621, 7.21, 3.722], [0.166, 0.852, 3.554], [7.4, 8.511, 7.401], [6.426, 4.582, 0.107]]}}, "structure_relaxed_by_dft": {"cubic_cell_side_angstrom": 10.074, "positions_angstrom": {"C": [[3.099, 0.083, 9.578], [7.148, 7.799, 3.234], [6.692, 5.182, 7.344], [8.566, 3.782, 8.039], [0.586, 1.465, 2.782], [4.181, 9.441, 1.641], [2.383, 9.024, 6.92], [2.821, 6.547, 6.447], [4.588, 6.36, 2.128], [4.543, 4.251, 3.895], [7.081, 10.023, 5.684], [2.297, 1.85, 7.58], [5.08, 9.36, 7.003], [0.149, 4.538, 4.887], [5.61, 9.623, 5.54], [2.856, 1.58, 1.521], [2.56, 8.202, 4.657], [0.628, 7.165, 0.969], [3.205, 4.311, 6.316], [0.259, 2.88, 3.109], [2.282, 9.839, 3.048], [4.096, 6.614, 3.432], [4.352, 3.045, 4.616], [5.014, 1.825, 4.294], [3.63, 9.886, 7.081], [1.986, 3.245, 8.135], [2.399, 5.915, 7.778], [9.196, 6.891, 6.034], [0.594, 3.352, 4.42], [0.721, 3.412, 8.788], [1.517, 9.111, 4.076], [7.512, 7.132, 8.873], [9.584, 3.643, 2.276], [5.936, 0.295, 7.9], [9.578, 6.698, 0.063], [7.543, 5.856, 8.372], [3.369, 5.52, 5.627], [9.588, 5.414, 9.618], [3.472, 7.897, 3.637], [7.161, 0.761, 6.987], [4.922, 1.424, 8.286], [8.58, 5.015, 8.749], [0.415, 8.184, 3.431], [0.445, 4.315, 9.988], [0.112, 8.212, 1.948], [3.48, 3.081, 5.716], [1.029, 0.995, 7.422], [2.572, 4.41, 7.57], [8.558, 0.733, 7.66], [3.0, 1.932, 6.268], [7.292, 0.994, 0.596], [5.973, 2.949, 2.405], [8.748, 4.756, 2.844], [5.232, 4.126, 2.667], [1.952, 0.942, 2.522], [9.178, 5.248, 4.207], [1.671, 4.825, 0.673], [7.296, 3.777, 7.228], [6.704, 8.179, 8.219], [3.66, 0.767, 5.947], [1.352, 5.986, 1.613], [1.186, 9.737, 7.052], [3.984, 5.509, 4.326], [8.519, 7.552, 9.771], [3.428, 9.02, 2.68], [5.433, 4.914, 0.289], [5.933, 1.854, 3.222], [5.112, 5.162, 1.72], [9.661, 2.934, 8.051], [6.412, 9.417, 9.031], [9.739, 1.669, 7.228], [5.375, 7.952, 7.527], [7.479, 9.764, 10.016], [9.578, 3.346, 0.836], [9.23, 9.05, 1.508], [3.761, 0.562, 0.818], [8.44, 8.872, 0.308], [3.488, 0.825, 8.29], [7.213, 6.768, 4.351], [4.738, 0.701, 5.107], [8.552, 6.281, 4.826], [2.54, 7.835, 6.048]], "H": [[5.27, 5.816, 9.771], [6.32, 0.991, 1.079], [1.385, 6.222, 8.059], [0.011, 1.175, 1.902], [3.05, 6.276, 8.587], [7.259, 1.804, 9.931], [5.519, 9.204, 9.638], [2.285, 6.347, 2.032], [1.054, 9.766, 4.81], [7.717, 4.37, 2.903], [8.846, 9.776, 2.211], [5.633, 5.139, 7.62], [8.047, 1.25, 1.336], [4.669, 1.095, 0.553], [7.716, 8.692, 3.484], [6.117, 8.107, 3.073], [3.34, 9.095, 9.42], [0.127, 7.256, 5.802], [9.318, 6.193, 6.862], [7.432, 0.552, 4.84], [6.589, 2.952, 1.52], [3.444, 2.364, 2.016], [6.682, 7.185, 5.212], [2.105, 4.023, 1.272], [8.459, 0.941, 8.717], [5.082, 8.927, 1.329], [1.255, 2.735, 5.011], [2.266, 2.09, 0.748], [6.918, 1.76, 6.671], [7.723, 9.14, 5.706], [8.917, 9.778, 7.626], [5.179, 1.934, 9.216], [4.619, 7.64, 8.258], [8.621, 7.729, 6.416], [4.794, 4.114, 9.962], [9.941, 2.337, 0.652], [0.291, 9.186, 6.781], [8.677, 5.596, 2.145], [9.559, 8.428, 3.946], [1.361, 7.677, 0.315], [0.481, 4.888, 5.856], [2.447, 5.124, 10.042], [5.474, 8.747, 4.903], [5.379, 7.219, 6.724], [6.597, 3.085, 7.69], [6.509, 0.965, 3.006], [4.472, 7.138, 1.386], [8.585, 3.417, 0.392], [6.634, 5.895, 4.029], [9.609, 1.921, 6.159], [2.008, 0.095, 9.703], [0.783, 5.607, 2.459], [7.444, 3.477, 6.186], [4.962, 2.193, 7.512], [7.523, 7.404, 2.292], [6.737, 5.693, 6.385], [0.64, 7.156, 3.713], [0.145, 0.888, 3.604], [7.38, 8.514, 7.426], [6.472, 4.61, 0.135]]}}, "run_times": ["melt and quenches on learned NEPs in LAMMPS, and an anneal on PET-MAD-S 1.6, 6 runs (142 to 143 atoms): 7,592 to 14,676 s each on 4 vCPUs (AMD EPYC).", "r²SCAN+rVV10 relaxation in VASP, 6 runs (142 to 143 atoms): 475 to 2,748 s each on 16 vCPUs (AMD EPYC).", "r²SCAN response to a field in VASP, 2 runs (143 atoms): 2,166 to 2,307 s each on 16 vCPUs (AMD EPYC).", "r²SCAN+rVV10 force constants in VASP, 2 runs (143 atoms): 531 to 1,433 s each on 16 vCPUs (AMD EPYC).", "r²SCAN+rVV10 elastic constants in VASP, 6 runs (142 to 143 atoms): 767 to 1,698 s each on 16 vCPUs (AMD EPYC, Intel Xeon).", "HSE06 levels in VASP, 4 runs (143 atoms): 94 to 474 s each on 16 vCPUs (AMD EPYC).", "r²SCAN optical spectrum in VASP, 4 runs (143 atoms): 269 to 478 s each on 16 vCPUs (AMD EPYC, Intel Xeon).", "r²SCAN response to a field in VASP, with no result, 2 runs: 68 to 83 s each on 16 vCPUs (AMD EPYC)."]}